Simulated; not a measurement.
{"title": "On α-AlF₃(01-12) at its fivefold site, one Al atom takes 1 py", "sort": "ligand addition", "process": "A model of a step in thermal atomic layer etching. Materials and reagents are varied systematically, so this pair needn't be a known or workable etch.", "surface": "α-AlF₃(01-12) at its fivefold site. The reacting atom is one of the top Al atoms, chosen for its low coordination. It starts with 5 F as neighbours, of which no F is terminal.", "notation": "Each energy is that of its equation's right side less the left, so it's negative where energy is released. What isn't in square brackets is a gas. py is pyridine.", "series": [{"series": "On fluorides and fluorinated surfaces, a metal atom takes 1 py", "what_changes": "the surface", "here": "α-AlF₃(01-12) at its fivefold site"}, {"series": "On surfaces of AlF₃, a metal atom takes 1 py", "what_changes": "the face or the site", "here": "α-AlF₃(01-12) at its fivefold site"}, {"series": "On the fivefold site of the (01-12) face of a trifluoride of corner-sharing octahedra, a metal atom takes 1 py", "what_changes": "the compound", "here": "AlF₃"}, {"series": "On α-AlF₃(01-12) at its fivefold site, one Al atom takes 1 of a neutral base", "what_changes": "the ligand", "here": "py"}, {"series": "On α-AlF₃(01-12) at its fivefold site, one Al atom takes one py after another", "what_changes": "their number", "here": 1}], "method": {"slab": "The slab was cut from the crystal, at r²SCAN+rVV10's lattice, as a stoichiometric and nonpolar one whose ending the learned potential PET-MAD chose. Both its sides were relaxed in r²SCAN+rVV10 before its lowest atoms were held. For this record DFT relaxed all but the 56 held atoms of the slab's 192 (Al₄₈F₁₄₄), in a periodic cell of 13.87 by 13.87 Å at 88° (1.92 nm²) that is 30 Å high.", "dft": "Plane-wave PAW DFT in our DFT code, with a cutoff of 570 eV (around which the plane waves fade out), the Γ point alone, Gaussian smearing of 0.02 eV and a dipole correction. Each gas is one molecule in a box, at the same cutoff. Structures were converged on r²SCAN+rVV10's own forces, to 0.03 eV/Å unless a doubt says otherwise, by our optimiser, in which a learned potential only chooses the next point. Each energy is then a single point with a search for lower electronic states, magnetic ones included. The values in HSE06-D3(BJ), rev-vdW-DF2, RPBE and ωB97M-V are such single points on r²SCAN+rVV10's structures, and not those methods' own minima or saddles. RPBE has no dispersion term, so can put a state that dispersion binds, as it does a large adsorbed molecule, far too high.", "search": "Each changed surface was searched with the potential PET-MAD-S 1.6, learned from r²SCAN without spin, with D3(BJ) added, in 144 to 576 relaxations from random starts, short hot dynamics, ligands placed anew and hops of anions. Only forms in which every ligand is whole and bonded to the reacting atom, and no other metal atom has moved by over 1.6 Å, were counted. Those counts include a deeper search, from new starts and with more moves of anions, for the surface without its Al atom and 3 F. The vacancy was also searched without the limit on moves. More starts were then made from these states' forms and their relatives' (with other ligands, or more or fewer, on this slab or a like one), and most were first relaxed and ranked with a second learned potential. Such a start led DFT to the given form of [the surface without its Al atom and 3 F, with its other metal atoms free to change sites]. This record's counts and times leave out that ranking, and the starts that weren't kept. Molecules' shapes and spins were searched with the learned potential OrbMol-v2. DFT relaxed the lowest one or few of each, and its own lowest is given. A lower form may exist.", "crystal": "The bulk crystal is AlF₃ in the space group R-3c, relaxed in r²SCAN+rVV10, with a 5×5×5 mesh of k-points."}, "known_errors": ["This sort of step hasn't been checked against measurements on surfaces.", "A search with twice the effort and another seed led DFT to a form of one of the changed surfaces over 0.1 eV lower in 11 of 46 repeated cases (by up to 1.33 eV). Those repeats were made without any deeper search. On halides, slabs with 1.5 to 2.1 times the atoms changed 12 cases' energies by 0.076 eV on average (2.1% of their mean size), and by at most 0.22. VASP, on the same structures and where it found the same total moments, changed 26 cases' energies by 0.035 eV on average (1.3% of their mean size), and by at most 0.18. A finer k-mesh changed 24 cases' energies by 0.007 eV on average (0.2% of their mean size), and by at most 0.08.", "With two or more ligands on the atom, one search alone can miss a far lower form. ", "Molecules and crystals passed our check of the changes between like cases, against measured or tabulated enthalpies, which include the vibrations that these energies lack. r²SCAN+rVV10's mean errors, with their shares of the enthalpies' mean size, were 0.17 eV (5%) for 19 sublimations of halides, 0.10 eV (9%) for 13 gaseous dimers and adducts, 0.31 eV (33%) for 9 gas reactions that each exchange two to four F for Cl (half of it from InF₃ alone) and 0.33 eV (35%) for 4 reactions that form gaseous acetylacetonates. In the first two groups its values mostly lie above the enthalpies. On r²SCAN+rVV10's structures the four shares were 4, 8, 50 and 52% in HSE06-D3(BJ); 11, 10, 39 and 46% in rev-vdW-DF2; 43, 42, 41 and 53% in RPBE; 4, 5, 35 and 24% in ωB97M-V.", "Energies are electronic ones, extrapolated to no smearing, with no zero-point, thermal or entropy terms and no spin–orbit coupling. They hold for this slab and coverage, and the slab's size wasn't varied for this case.", "These are differences between minima. No barrier was calculated, nor any decomposition of the ligands, and each gas is the one written molecule, though some would condense or form larger ones."], "values": [{"quantity": "energy to take up the last ligand", "definition": "[the starting surface] + pyridine → [the surface with 1 py on its Al atom]", "eV": {"r²SCAN+rVV10": -2.26, "HSE06-D3(BJ)": -2.14, "rev-vdW-DF2": -2.01, "RPBE": -1.04, "ωB97M-V": -2.22}, "agreement": "The 4 methods with dispersion agree on the sign, and span 0.25 eV, or 11% of r²SCAN+rVV10's value. RPBE, without dispersion, has the same sign as r²SCAN+rVV10."}, {"quantity": "energy for the atom to leave with its ligands", "definition": "[the surface with 1 py on its Al atom] → [the surface without its Al atom and 3 F] + AlF₃(py)", "eV": {"r²SCAN+rVV10": 5.95, "HSE06-D3(BJ)": 5.43, "rev-vdW-DF2": 4.93, "RPBE": 2.74, "ωB97M-V": 5.76}, "agreement": "The 4 methods with dispersion agree on the sign, and span 1.02 eV, or 17% of r²SCAN+rVV10's value. RPBE, without dispersion, has the same sign as r²SCAN+rVV10."}, {"quantity": "energy for the atom to leave as its plain halide", "definition": "[the starting surface] → [the surface without its Al atom and 3 F] + AlF₃", "eV": {"r²SCAN+rVV10": 5.7, "HSE06-D3(BJ)": 5.23, "rev-vdW-DF2": 4.76, "RPBE": 3.24, "ωB97M-V": 5.46}, "agreement": "The 4 methods with dispersion agree on the sign, and span 0.94 eV, or 16% of r²SCAN+rVV10's value. RPBE, without dispersion, has the same sign as r²SCAN+rVV10."}, {"quantity": "energy of the whole removal from this site", "definition": "[the starting surface] + pyridine → [the surface without its Al atom and 3 F] + AlF₃(py)", "eV": {"r²SCAN+rVV10": 3.69, "HSE06-D3(BJ)": 3.29, "rev-vdW-DF2": 2.92, "RPBE": 1.7, "ωB97M-V": 3.53}, "agreement": "The 4 methods with dispersion agree on the sign, and span 0.77 eV, or 21% of r²SCAN+rVV10's value. RPBE, without dispersion, has the same sign as r²SCAN+rVV10."}, {"quantity": "energy of the vacancy's healing", "definition": "[the surface without its Al atom and 3 F] → [the surface without its Al atom and 3 F, with its other metal atoms free to change sites]", "eV": {"r²SCAN+rVV10": -0.71, "HSE06-D3(BJ)": -0.54, "rev-vdW-DF2": -0.72, "RPBE": -0.78, "ωB97M-V": -0.74}, "agreement": "The 4 methods with dispersion agree on the sign, and span 0.20 eV, or 28% of r²SCAN+rVV10's value. RPBE, without dispersion, has the same sign as r²SCAN+rVV10."}, {"quantity": "energy of the whole removal from the bulk crystal", "definition": "[one Al atom's share of the bulk crystal] + pyridine → AlF₃(py)", "eV": {"r²SCAN+rVV10": 1.42, "HSE06-D3(BJ)": 1.2, "rev-vdW-DF2": 0.99, "RPBE": 0.28, "ωB97M-V": 1.33}, "agreement": "The 4 methods with dispersion agree on the sign, and span 0.43 eV, or 30% of r²SCAN+rVV10's value. RPBE, without dispersion, has the same sign as r²SCAN+rVV10."}], "notes": ["The energies of leaving and removal are to the vacancy at the atom's own site. Adding the energy of healing gives them once its neighbours have moved."], "states": {"about": "All of these are r²SCAN+rVV10's, unless a key names another method. An atom's number is its place in the cell, and a bonded neighbour is any atom within about 1.3 times the sum of the covalent radii. A slab's gap and edges are those of the whole thin slab at its k-points, surface states and underside included, so they aren't the material's own. Where a molecule has no bound empty level, its LUMO is a state of its box. The dipole is the whole cell's, and is positive where its positive end is on top. Numbers differ from state to state. Positions are those of the reacting atom, its ligands and their bonded neighbours, or of the atoms around a vacancy, with the vacuum along +z.", "each": [{"state": "the starting surface", "formula": "Al₄₈F₁₄₄", "bonded_neighbours_Å": {"Al16": "F102 1.73, F103 1.75, F101 1.76, F100 1.76, F104 1.76"}, "bonds_that_tie_it_to_the_surface_Å": {"Al16": [1.73, 1.75, 1.76, 1.76, 1.76]}, "bader_charges_e": {"Al16": 2.66}, "gap_eV": {"r²SCAN+rVV10": 6.76, "HSE06-D3(BJ)": 8.2}, "band_edges_from_the_vacuum_eV": {"r²SCAN+rVV10": {"highest_filled": -10.18, "lowest_empty": -3.42}, "HSE06-D3(BJ)": {"highest_filled": -11.37, "lowest_empty": -3.17}}, "dipole_e_Å": 0.0, "positions_Å": "Al16 10.92 3.88 14.53; F100 12.66 4.09 14.42; F101 10.80 5.52 15.13; F102 10.51 4.20 12.88; F103 9.29 3.56 15.10; F104 11.20 2.14 14.41"}, {"state": "the surface with 1 py on its Al atom", "formula": "Al₄₈C₅H₅NF₁₄₄", "other_starts_relaxed_by_dft_lie_higher_by_eV": [0.14], "bonded_neighbours_Å": {"Al16": "F103 1.79, F101 1.79, F100 1.80, F104 1.80, F102 1.85, N193 1.99"}, "bonds_that_tie_it_to_the_surface_Å": {"Al16": [1.79, 1.79, 1.8, 1.8, 1.85]}, "ligands'_bonds_to_metal_atoms_Å": ["py: N193–Al16 1.99"], "rise_from_its_starting_place_Å": 0.27, "bader_charges_e": {"Al16": 2.64, "N193": -1.47, "sum over the ligands": 0.08}, "gap_eV": {"r²SCAN+rVV10": 4.72, "HSE06-D3(BJ)": 5.55}, "band_edges_from_the_vacuum_eV": {"r²SCAN+rVV10": {"highest_filled": -7.55, "lowest_empty": -2.83}, "HSE06-D3(BJ)": {"highest_filled": -7.99, "lowest_empty": -2.44}}, "dipole_e_Å": 1.15, "positions_Å": "Al16 10.97 3.82 14.80; F100 12.72 4.09 14.45; F101 10.73 5.58 14.98; F102 10.62 4.09 13.00; F103 9.22 3.51 15.00; F104 11.24 2.07 14.46; N193 11.16 3.68 16.77; C194 10.36 4.44 17.54; C195 10.39 4.39 18.92; C196 11.29 3.53 19.54; C197 12.11 2.74 18.75; C198 12.02 2.84 17.38; H199 9.67 5.09 17.03; H200 9.72 5.02 19.48; H201 11.34 3.47 20.62; H202 12.82 2.05 19.19; H203 12.64 2.23 16.74"}, {"state": "pyridine", "formula": "C₅H₅N", "bader_charges_e": {"N1": -1.24}}, {"state": "the surface without its Al atom and 3 F", "formula": "Al₄₇F₁₄₁", "other_starts_relaxed_by_dft_lie_higher_by_eV": [0.11, 0.18, 0.31], "bonded_neighbours_Å": {"F100": "Al14 1.70", "F101": "Al17 1.64", "Al35": "F176 1.64, F146 1.74, F91 1.78, F103 1.85, F141 1.87", "Al15": "F174 1.64, F98 1.77, F97 1.80, F99 1.82, F137 1.84", "Al17": "F101 1.64, F60 1.76, F114 1.81, F64 1.83, F102 1.83", "Al44": "F179 1.64, F171 1.72, F166 1.77, F167 1.85, F172 1.88", "F99": "Al43 1.78, Al15 1.82", "Al43": "F170 1.73, F168 1.75, F172 1.76, F169 1.77, F99 1.78"}, "gap_eV": {"r²SCAN+rVV10": 6.02, "HSE06-D3(BJ)": 7.42}, "dipole_e_Å": 0.46, "positions_Å": "Al15 11.12 7.30 14.75; Al17 10.87 0.34 14.80; Al35 7.53 3.87 14.70; Al43 14.56 7.33 14.50; Al44 14.53 3.80 14.86; F99 12.89 7.02 15.03; F100 10.51 4.28 12.85; F101 11.01 1.89 15.33"}, {"state": "AlF₃(py)", "formula": "AlC₅H₅NF₃", "bonded_neighbours_Å": {"Al1": "F3 1.66, F2 1.66, F4 1.66, N5 1.96"}, "bader_charges_e": {"Al1": 2.6, "F2": -0.88, "F3": -0.89, "F4": -0.88, "N5": -1.46}, "homo_lumo_gap_eV": {"r²SCAN+rVV10": 4.94, "HSE06-D3(BJ)": 5.73}, "positions_Å": "Al1 7.55 10.68 7.07; F2 8.73 11.15 6.01; F3 6.24 9.94 6.37; F4 7.18 11.69 8.33; N5 8.46 9.22 8.02; C6 9.39 8.49 7.39; C7 10.02 7.43 8.02; C8 9.68 7.12 9.33; C9 8.72 7.89 9.98; C10 8.13 8.94 9.29; H11 9.62 8.78 6.38; H12 10.77 6.86 7.48; H13 10.16 6.30 9.84; H14 8.44 7.69 11.00; H15 7.39 9.58 9.74"}, {"state": "AlF₃", "formula": "AlF₃", "bonded_neighbours_Å": {"Al1": "F4 1.63, F3 1.63, F2 1.63"}, "bader_charges_e": {"Al1": 2.6, "F4": -0.87}}, {"state": "the surface without its Al atom and 3 F, with its other metal atoms free to change sites", "formula": "Al₄₇F₁₄₁", "other_starts_relaxed_by_dft_lie_higher_by_eV": [0.34, 0.46, 0.76, 0.89], "bonded_neighbours_Å": {"Al44": "F101 1.77, F100 1.78, F99 1.81, F91 1.90, F102 1.93, F142 1.97", "F102": "Al17 1.89, Al44 1.93", "F99": "Al44 1.81, Al15 1.90", "F100": "Al44 1.78, Al14 1.80", "F101": "Al44 1.77, Al35 1.84", "Al35": "F177 1.63, F175 1.81, F104 1.82, F178 1.83, F101 1.84", "Al16": "F136 1.76, F149 1.78, F105 1.80, F178 1.82, F104 1.82, F103 1.83", "Al33": "F171 1.63, F148 1.77, F147 1.80, F172 1.81, F166 1.89"}, "gap_eV": {"r²SCAN+rVV10": 6.68, "HSE06-D3(BJ)": 8.1}, "dipole_e_Å": 0.27}]}, "run_times": ["r²SCAN+rVV10 relaxation in our DFT code, with the learned potential PET-MAD choosing the steps, 12 runs (188 to 203 atoms): 57 to 370 s each on 16 vCPUs (AMD EPYC, AMD EPYC 9755, Intel Xeon, Intel Xeon 6975P-C).", "r²SCAN+rVV10 single point in our DFT code, with a search for lower electronic states, 12 runs (188 to 203 atoms): 75 to 232 s each on 16 vCPUs (AMD EPYC, AMD EPYC 9755, Intel Xeon 6975P-C).", "search for low forms with the learned potential PET-MAD and D3(BJ), 3 runs (188 to 203 atoms): 3,527 to 7,490 s each on 16 vCPUs (AMD EPYC).", "search for low forms with the learned potential PET-MAD and D3(BJ), 3 runs (188 to 192 atoms): 2,976 to 3,801 s each on 32 vCPUs (AMD EPYC).", "rev-vdW-DF2 single point in our DFT code, with a search for lower electronic states, 4 runs (188 to 203 atoms): 57 to 267 s each on 16 vCPUs (AMD EPYC, AMD EPYC 9755, Intel Xeon).", "RPBE single point in our DFT code, with a search for lower electronic states, 4 runs (188 to 203 atoms): 40 to 171 s each on 16 vCPUs (AMD EPYC, AMD EPYC 9755, Intel Xeon).", "HSE06-D3(BJ) single point in our DFT code, with a search for lower electronic states, 2 runs (188 to 192 atoms): 16 to 24 s each on one H200.", "ωB97M-V single point in our DFT code, with a search for lower electronic states, 2 runs (188 to 192 atoms): 45 to 52 s each on one H200.", "HSE06-D3(BJ) single point in our DFT code, with a search for lower electronic states (203 atoms): 1,360 s on 16 vCPUs (Intel Xeon).", "a run of our DFT code that needed more memory (203 atoms): 1,463 s on 16 vCPUs (Intel Xeon).", "ωB97M-V single point in our DFT code, with a search for lower electronic states (203 atoms): 718 s on 32 vCPUs (AMD EPYC).", "search for a molecule's low forms with the learned potential OrbMol-v2, 3 runs (4 to 15 atoms): 21 to 45 s each on 8 vCPUs (AMD EPYC, Intel Xeon).", "r²SCAN+rVV10 relaxation of a molecule in our DFT code, with the learned potential OrbMol-v2 choosing the steps, 3 runs (4 to 15 atoms): 13 to 208 s each on 16 vCPUs (AMD EPYC).", "r²SCAN+rVV10 single point of a molecule in our DFT code, with a search for lower electronic states, 3 runs (4 to 15 atoms): 29 to 162 s each on 8 vCPUs (AMD EPYC).", "rev-vdW-DF2 single point of a molecule in our DFT code, with a search for lower electronic states, 3 runs (4 to 15 atoms): 18 to 45 s each on 8 vCPUs (AMD EPYC).", "RPBE single point of a molecule in our DFT code, with a search for lower electronic states, 3 runs (4 to 15 atoms): 10 to 27 s each on 8 vCPUs (AMD EPYC).", "HSE06-D3(BJ) single point of a molecule in our DFT code, with a search for lower electronic states, 2 runs (4 to 11 atoms): 20 to 37 s each on 8 vCPUs (AMD EPYC).", "ωB97M-V single point of a molecule in our DFT code, with a search for lower electronic states, 2 runs (4 to 11 atoms): 63 to 92 s each on 8 vCPUs (AMD EPYC).", "HSE06-D3(BJ) single point of a molecule in our DFT code, with a search for lower electronic states (15 atoms): 14 s on one H100.", "ωB97M-V single point of a molecule in our DFT code, with a search for lower electronic states (15 atoms): 16 s on one H200.", "HSE06-D3(BJ) single point in our DFT code, with a search for lower electronic states (188 atoms): 29 s on one H100.", "ωB97M-V single point in our DFT code, with a search for lower electronic states (188 atoms): 46 s on one H100.", "r²SCAN+rVV10 single point of the bulk crystal in our DFT code, with a search for lower electronic states (8 atoms): 4 s on 16 vCPUs (AMD EPYC).", "rev-vdW-DF2 single point of the bulk crystal in our DFT code, with a search for lower electronic states (8 atoms): 4 s on 16 vCPUs (AMD EPYC).", "RPBE single point of the bulk crystal in our DFT code, with a search for lower electronic states (8 atoms): 3 s on 16 vCPUs (AMD EPYC).", "HSE06-D3(BJ) single point of the bulk crystal in our DFT code, with a search for lower electronic states (8 atoms): 42 s on 16 vCPUs (AMD EPYC).", "ωB97M-V single point of the bulk crystal in our DFT code, with a search for lower electronic states (8 atoms): 23 s on one H200."]}